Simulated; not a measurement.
{"formula": "K2CdGe2O6", "space_group": "C222_1", "property": "electric field gradients and quadrupole couplings", "method": {"name": "r²SCAN", "program": "dft", "known_error": "In our tests on 74 crystals, 83 quadrupole couplings of various elements lay typically 10% from the measured ones, and within 25% four times in five, though small ones can be far off."}, "notes": ["The gradients are for atoms at rest. Vzz is the tensor's principal value of largest size. A coupling is the size of eQVzz/h, for the isotope's tabulated quadrupole moment Q (Stone, IAEA, INDC(NDS)-0833, 2021). A site's number counts its element's sites in the structure's order.", "The remaining notes are on the crystal's structure and ground state.", "The gap in r²SCAN is typically 20 to 30% too narrow, by our tests."], "caution": "Some of these results are doubtful; see the notes after them.", "structure": {"cell": {"a": 6.478, "b": 10.365, "c": 10.936}, "sites": [["K", "8c", 0.0993, 0.166, 0.0833], ["Cd", "4b", 0, 0.7874, 0.25], ["Ge", "8c", 0.1525, 0.4951, 0.137], ["O", "4a", 0.4955, 0, 0], ["O", "4b", 0, 0.4147, 0.25], ["O", "8c", 0.1423, 0.1068, 0.6038], ["O", "8c", 0.2263, 0.3537, 0.8136]], "relaxed_in": "r²SCAN", "starting_structure": "a guess, made by putting other elements into another crystal's structure, and relaxing or resizing it with learned potentials"}, "values": {"sites": {"K": {"Vzz_1e21_V_per_m2": 2.78, "asymmetry": 0.93, "Vzz_axis": "at 89° to its shortest bond (to O)", "isotope": "39K", "quadrupole_coupling_size_MHz": 4.05, "highest_NQR_line_MHz": 2.3}, "Cd": {"Vzz_1e21_V_per_m2": 8.13, "asymmetry": 0.04}, "Ge": {"Vzz_1e21_V_per_m2": -8.38, "asymmetry": 0.45, "isotope": "73Ge", "quadrupole_coupling_size_MHz": 39.7, "highest_NQR_line_MHz": 6.51}, "O1": {"Vzz_1e21_V_per_m2": 9.29, "asymmetry": 0.94, "isotope": "17O", "quadrupole_coupling_size_MHz": 5.75, "highest_NQR_line_MHz": 1.54}, "O2": {"Vzz_1e21_V_per_m2": 10.4, "asymmetry": 0.57, "isotope": "17O", "quadrupole_coupling_size_MHz": 6.43, "highest_NQR_line_MHz": 1.83}, "O3": {"Vzz_1e21_V_per_m2": 9.1, "asymmetry": 0.52, "isotope": "17O", "quadrupole_coupling_size_MHz": 5.63, "highest_NQR_line_MHz": 1.61}, "O4": {"Vzz_1e21_V_per_m2": 9.55, "asymmetry": 0.41, "isotope": "17O", "quadrupole_coupling_size_MHz": 5.91, "highest_NQR_line_MHz": 1.72}}}, "ground_state": {"method": "r²SCAN", "program": "dft", "energy_above_hull_meV_per_atom": 2, "magnetic_order": "none"}, "notes_on_the_results": {"notes": ["Where the asymmetry is near 1, Vzz's sign and axis say little."]}, "run_times": {"this_property": ["r²SCAN single point with electric field gradients (22 atoms, 108 k-points): 46 s on 4 vCPUs (Intel Xeon)."]}}